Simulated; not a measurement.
{"formula": "CuTaN2", "space_group": "R-3m", "property": "point defect", "of": {"defect": "N vacancy"}, "method": {"name": "r²SCAN supercell at one k-point, searched from several starting structures in PBEsol, corrected for its size, and set against HSE06's band edges", "program": "VASP 6.6.1, with our DFT code for the band edges and the permittivity, and pydefect 0.10.1 for the correction", "known_error": "Seven anion vacancies' levels were 0.6 eV from measured ones on average; formation energies were 0.5 eV off for Schottky and Frenkel pairs, nearly all in halides, and a like calculation of neutral oxygen vacancies was 0.8 eV off."}, "notes": ["Charges from +3 to +1 were calculated, in a supercell of 72 atoms whose images lie 9.8 Å apart. There, at one mean-value k-point, away from Γ, VASP relaxed seven defect structures with PBEsol, and then, with r²SCAN, the best at each charge that the defect held. A relaxation stops, often at its first step in the second functional, once it is predicted to gain under 4 meV more in the first or 8 meV in the second, and that gain is counted. One that runs out of steps may have up to 50 meV left. The size correction (after Kumagai and Oba) uses a static permittivity of 16 to 198 by axis.", "The band edges are HSE06's, by our DFT code, 1.5 eV apart. Aligned by the mean electrostatic potential, HSE06's valence-band top lies 0.64 eV below r²SCAN's, and its conduction-band bottom 0.13 eV above r²SCAN's, whose gap is 0.74 eV with the supercell's settings. These values leave out spin–orbit coupling, which narrows the ground state's gap by 0.07 eV. Unless it is said below, a deep level stays put while those edges move, so its depth changes by that edge's shift."], "caution": "Some of these results are doubtful; see the notes after them.", "structure": {"cell": {"a": 3.139, "c": 17.389}, "sites": [["Cu", "3a", 0, 0, 0], ["Ta", "3b", 0, 0, 0.5], ["N", "6c", 0, 0, 0.1061]], "relaxed_in": "r²SCAN", "starting_structure": "a calculated one from the Materials Project"}, "values": {"stable_charges": null, "transition_levels": null, "formation_energy_with_fermi_level_at_valence_band_top_eV": null, "formation_energy_with_fermi_level_in_mid_gap_eV": null}, "ground_state": {"method": "r²SCAN", "program": "our DFT code", "energy_above_hull_meV_per_atom": 149, "magnetic_order": "none"}, "notes_on_the_results": {"notes": ["The defect's levels aren't settled, since the perfect crystal itself gains by the distortion that the defect sets off.", "What follows is what came out all the same, and none of it is settled. Started from the distortion around one of the defect's states, the perfect supercell falls by 0.92 eV in PBEsol, and each state's energy may hold a gain of that kind. As the Fermi level rises through the gap, the defect's charge goes from +3 to +1, then 0. (+3/+1) lies 0.84 eV above the valence-band top and 0.67 eV below the conduction-band bottom. It takes more than one electron at once, but there the charge +2 lies 0.05 eV higher, so near that a negative U isn't shown. (+1/0) is shallow: no deeper state of its electron was found, and a hydrogen-like model with a calculated band mass of 0.37 free-electron masses binds it by under 0.01 eV.", "At a charge of +3, its nearest Cu (at first 1.85 Å away) moves about 0.3 Å outwards, and its 3 nearest Ta (at first 2.10 Å away) move about 0.35 Å outwards. At a charge of +1, its nearest Cu (at first 1.85 Å away) moves about 0.4 Å inwards, and its 3 nearest Ta (at first 2.10 Å away) move about 0.2 Å outwards.", "Formation energy, not settled: 0.99 eV with the Fermi level in mid-gap (−1.29 eV at the valence-band top and 1.92 eV at the conduction-band bottom), with a chemical potential, counted from the element at 0 K, of 0.00 eV for N. By these energies the crystal can't form from N₂ at 1000 K and 1 bar (−1.03 eV for N), so, of the growths that its competing phases allow, the one that needs the least of that gas is taken, whether or not it is the best. Where the energy is below zero, the defect would form until it had moved the Fermi level. These energies put the crystal 147 meV per atom above its competing phases of other formulas, so it is taken as level with them, which narrows the chemical potentials' range or fixes them.", "At a charge of +1 the defect can capture a hole from the valence-band top, which frees 0.79 eV. Its luminescence isn't settled, since its levels aren't, so these numbers are only for information. The atoms then move, by 12.5 amu^½ Å in mass-weighted distance, and give 0.38 eV to phonons, so the emission peaks at 0.41 eV. Of that relaxation, 0.14 eV is the correction for the cell's size, mostly for the ions' polarisation beyond it. The motion and its forces are only those within the cell. By the forces that set off that motion, the phonons' mean energy is 32 meV, and so the Huang–Rhys factor is 12. That makes the band 0.26 eV wide at half its height in the cold, and 0.35 eV at 300 K. The two states' parabolas cross 0.11 eV up, which is the classical barrier to capture without light. Any error in HSE06's gap passes into these energies. This capture is at the level (+2/+1), 0.79 eV above the valence-band top and 0.72 eV below the conduction-band bottom. That isn't among the levels above, since the state at a charge of +2 misses being stable by 0.05 eV where it comes nearest. In that state, with one unpaired electron, its nearest Cu (at first 1.85 Å away) moves about 0.1 Å inwards, and its 3 nearest Ta (at first 2.10 Å away) move about 0.3 Å outwards.", "No run was made at a charge of 0, so a deeper state there isn't ruled out. No run was made at a negative charge, since the search stops where PBEsol shows no level of the defect's own for more electrons, so such a state isn't ruled out.", "The remaining notes are on the crystal's structure and ground state.", "At its size, the gap in r²SCAN is typically 20 to 40% too narrow, by our tests, and can be under half the real one."]}, "run_times": {"this_property": ["Our DFT code, HSE06 single point with band energies (4 atoms, 432 k-points, bands at 4 k-points): 40 s on 16 vCPUs (AMD EPYC).", "Our DFT code, r²SCAN single point with band energies (4 atoms, 400 k-points, bands at 4 k-points): 5 s on 4 vCPUs (AMD EPYC).", "Our DFT code, r²SCAN DFPT Γ-point phonons, permittivity and Born charges with their ground state (4 atoms, 500 k-points, 1,372-point k-mesh for the density and further k-points of its own for the field's response): 18 s on 16 vCPUs (AMD EPYC).", "pydefect, finite-size charge corrections, 12 runs: 3 to 4 s each on 4 vCPUs (AMD EPYC), summing to 46 s.", "Its runs, timed or not, include those on the perfect crystal, and any on an element, but not those behind its hull of competing phases."]}}